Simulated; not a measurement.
{"formula": "MnCoIrSi", "space_group": "F-43m", "property": "shifts of the vibrations at Γ with pressure", "method": {"name": "harmonic modes at Γ, from force constants by displacements in r²SCAN, in cells with 2% less and more volume, with the shape and atoms relaxed, in the same magnetic order", "program": "The DFT code, with our own scripts for the modes and their slopes", "known_error": "In our only test on a metal, Sb, the slope was nearly twice the measured one, while in 14 insulators without moments, half of 62 measured slopes, all under 10 cm⁻¹ per GPa, were met within 0.4."}, "notes": ["A Grüneisen parameter is −d ln ν/d ln V, and a slope is that times the frequency over the bulk modulus, both at zero pressure and 0 K.", "In our tests on 20 non-magnetic metals in r²SCAN, 1.5 times the k-points along each axis changed the highest line's Grüneisen parameter by 3% or less in 18, and by 10 and 14% in the other two.", "In our tests, two codes' Grüneisen parameters differed by up to 0.15 for lines above 170 cm⁻¹, and mostly by up to 0.4 for those from 90 to 150, and none under 90 was compared.", "The k-points can move a metal's low modes far: in our tests a denser mesh raised one by half in one metal, and made a large imaginary one real in another.", "The values leave out spin–orbit coupling.", "The remaining notes are on the crystal's structure and ground state.", "r²SCAN can give a metal moments that are too large, or that the real one lacks, and can choose the wrong order."], "caution": "Some of these results are doubtful; see the notes after them.", "values": {"highest_mode_slope_cm-1_per_GPa": 2.7, "highest_mode_gruneisen_parameter": 2.27, "least_gruneisen_parameter_of_modes_from_50_cm-1": 1.97, "modes": [{"frequency_cm-1": 207, "symmetry": "T2", "allowed_in": "Raman and infrared", "gruneisen_parameter": 2.19, "slope_cm-1_per_GPa": 1.9, "kinetic_energy_and_motion": "Co 58%, Ir 35%"}, {"frequency_cm-1": 278, "symmetry": "T2", "allowed_in": "Raman and infrared", "gruneisen_parameter": 1.97, "slope_cm-1_per_GPa": 2.3, "kinetic_energy_and_motion": "Mn 57%, Co 24%"}, {"frequency_cm-1": 288, "symmetry": "T2", "allowed_in": "Raman and infrared", "gruneisen_parameter": 2.27, "slope_cm-1_per_GPa": 2.7, "kinetic_energy_and_motion": "Si 78%, Mn 21%; stretches Ir–Si and Co–Si"}], "bulk_modulus_GPa": 240}, "structure": {"cell": {"a": 5.826}, "sites": [["Mn", "4a", 0, 0, 0], ["Co", "4c", 0.25, 0.25, 0.25], ["Ir", "4d", 0.75, 0.75, 0.75], ["Si", "4b", 0.5, 0.5, 0.5]], "relaxed_in": "r²SCAN", "starting_structure": "a calculated one from the Open Quantum Materials Database"}, "ground_state": {"method": "r²SCAN", "program": "dft", "energy_above_hull_meV_per_atom": 0, "magnetic_order": "ferromagnetic"}, "notes_on_the_results": {"notes": ["If it's really a metal, free electrons largely hide the infrared lines.", "A separate calculation of its harmonic spectrum, by frozen waves, found no imaginary mode at its own wavevectors."]}, "run_times": {"this_property": ["r²SCAN relaxation in a fixed cell, 3 runs (4 atoms, 16×16×16 k-mesh, spin-polarised, 1 step): 8 to 10 s each on 16 vCPUs (AMD EPYC), summing to 27 s.", "r²SCAN finite-difference Γ-point phonons with their ground state, 3 runs (4 atoms, 16×16×16 k-mesh, spin-polarised): 79 s to 2.3 min each on 16 vCPUs, summing to 5.2 min.", "Together these used 90 vCPU-minutes."]}}